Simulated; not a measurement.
{"formula": "TaP", "space_group": "I4_1md", "property": "Bader charges", "method": {"name": "r²SCAN, with Bader's analysis of the density", "program": "our DFT code", "known_error": "In our tests on over 100 crystals, our DFT code's and VASP's mean charges of an element differed by 0.01 e in the median, and by about 0.3 e at most, in perchlorates, where our DFT code's match a calculation with all the electrons."}, "notes": ["A Bader charge is not an oxidation state: in a salt it's usually smaller, and in an alloy it also counts how the atoms share the space.", "Our own script averages the atoms' charges, and gives any maximum of the density on a bond between two like atoms of a non-metal or metalloid to those atoms.", "Electrons between the atoms, as in an electride, count as an atom's unless the density has a maximum there.", "The values leave out spin–orbit coupling."], "caution": "The crystal's structure or ground state is in some doubt; see the notes after the results.", "structure": {"cell": {"a": 3.324, "c": 11.391}, "sites": [["Ta", "4a", 0, 0, 0], ["P", "4a", 0, 0, 0.4168]], "relaxed_in": "r²SCAN", "starting_structure": "a calculated one from the Materials Project"}, "values": {"mean_charges_e": {"Ta": 1.33, "P": -1.33}, "mean_basin_volumes_Å3": {"Ta": 13.9, "P": 17.6}}, "ground_state": {"method": "r²SCAN", "program": "our DFT code", "energy_above_hull_meV_per_atom": 0, "magnetic_order": "none"}, "notes_on_the_results": {"notes": ["The remaining notes are on the crystal's structure and ground state.", "The ground state's bands, in r²SCAN, touch or overlap only slightly, and that functional can close a real gap."]}, "run_times": {"this_property": ["Our DFT code, r²SCAN single point with Bader charges (4 atoms, 3,200 k-points): 13 s on 4 vCPUs (AMD EPYC)."]}}